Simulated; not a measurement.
{"formula": "NaBiO3", "space_group": "R-3", "property": "relaxed structure and ground state", "method": {"name": "revPBE+D3", "program": "dft", "in_general": "The crystal is relaxed with density functional theory in a plane-wave PAW code, using revPBE+D3, with spin. That is revPBE, a GGA functional, with the D3(BJ) correction for dispersion forces. DFT starts from a learned potential's guess (PET-MAD or PET-OMat) where that lies near the starting structure, and from the starting structure too where the guess goes far. A few collinear magnetic orders are tried wherever a moment survives, and the relaxation keeps the starting symmetry unless such an order lowers it. All this is at 0 K, for perfectly ordered crystals, without zero-point energy, spin–orbit coupling or a Hubbard U."}, "values": {"volume_Å3_per_atom": 14.52, "density_g_per_cm3": 6.4, "formation_energy_eV_per_atom": -1.179, "band_gap_eV": 1.29, "least_direct_gap_eV": 1.42, "magnetic_order": "none"}, "structure": {"cell": {"a": 5.631, "c": 15.861}, "sites": [["Na", "6c", 0, 0, 0.1374], ["Bi", "6c", 0, 0, 0.3439], ["O", "18f", 0.0173, 0.3867, 0.924]], "relaxed_in": "revPBE+D3", "starting_structure": "a measured one from the Crystallography Open Database", "before_relaxation": {"space_group": "R-3", "cell": {"a": 5.567, "c": 15.989}, "sites": [["Na", "6c", 0, 0, 0.1446], ["Bi", "6c", 0, 0, 0.3428], ["O", "18f", 0.0174, 0.3888, 0.9256]]}}, "measured": ["Measured at an unlisted temperature: a = 5.567 Å and c = 15.989 Å (Kumada et al., Materials Research Bulletin 35, 2397, 2000; COD 1526788). The relaxed volume is 1.5% larger. In the measured cell, the relaxed fractional coordinates put every atom within 0.12 Å of its measured place."], "notes_on_the_results": {"notes": ["Relaxed NaBiO₃: space group R-3, 10 atoms in the primitive cell, 14.52 Å³ per atom, 6.40 g/cm³", "Neighbours: Na has 6 O (3 at 2.34 and 3 at 2.54 Å) [NaO₆ octahedron, angles 70 to 104°]. Bi has 6 O (3 at 2.12 and 3 at 2.17 Å) [BiO₆ octahedron, angles 81 to 98°]. O has 2 Bi at 2.12 and 2.17 Å and 2 Na at 2.34 and 2.54 Å. The shortest Bi–Bi distance is 3.27 Å, Na–Bi 3.28 Å and Na–Na 3.38 Å.", "Formation energy: −1.179 eV per atom, from bcc Na (space group Im-3m), rhombohedral Bi (space group R-3m) and O₂ molecules.", "Magnetism: no moments survive from a start with parallel spins.", "Band gap (revPBE+D3): 1.29 eV, indirect, from a point near k = (0.53, −0.39, 0.33) to Γ. The least direct gap is 1.42 eV, at Γ. Here k is in the reciprocal axes of the conventional cell."]}, "run_times": {"this_calculation": ["revPBE+D3 single point, 2 runs (10 atoms): 8 s (320 k-points) and 13 s (4×4×4 k-mesh, spin-polarised) on 4 vCPUs (Intel Xeon).", "revPBE+D3 relaxation (10 atoms, 4×4×4 k-mesh, 6 steps): 6 s on 4 vCPUs (Intel Xeon).", "revPBE+D3 single point with band energies, 2 runs (10 atoms, 4×4×4 k-mesh): 5 s (bands at 41 k-points) and 8 s (bands at 89 k-points) on 4 vCPUs (Intel Xeon).", "s-dftd3, D3 dispersion energies at several volumes (10 atoms): 1 s on 4 vCPUs (Intel Xeon).", "Together these used 2.7 vCPU-minutes."]}}